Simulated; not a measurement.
{"series": "recombinative desorption, as the reaction changes (crystal: 4H-SiC; face: (000-1); cover of the other sites: H; site: two neighbouring top atoms)", "what_changes": "the reaction", "about": "These values are gathered from the members' own records, and the series may have further members that aren't given here. A pair of members is compared in the methods that have both. The methods disagree on it if two put it in opposite orders, each by more than any stated margin, and it's otherwise too close to tell if one is within that margin. Signs are counted likewise. A percentage is null where the mean size is within the margin. Agreement between methods doesn't show that they're right.", "quantities": [{"quantity": "the barrier from the lowest earlier minimum on the surface to the saddle, in eV", "methods_and_checks": ["Plane-wave PAW DFT on slabs in the DFT code, with no zero-point terms. A learned potential proposed the structures, r²SCAN+rVV10 converged them, and any other method is a single point on those. This sort of step missed our check against measurements. Against 6 measured barriers to the desorption of H₂ from Si, Ge and diamond, and of HCl and HBr from Ge, with zero-point terms added and the lowest of our mechanisms for each, r²SCAN+rVV10 was off by 0.33 eV on average (15% of their mean size), and too high in 4. On the same structures the error was 0.34 eV (15%) in HSE06-D3(BJ), 0.43 eV (19%) in rev-vdW-DF2, 0.49 eV (21%) in RPBE. Of 8 differences over 0.3 eV between those cases, r²SCAN+rVV10 had the right sign in 8, and was off by 0.63 eV (39%) on average. Most of the references rest on desorption peaks with an assumed prefactor, and are uncertain by about 15%. The largest misses, on diamond, are each for one mechanism. RPBE has no dispersion term, so can put a state that dispersion binds, as it does a large adsorbed molecule, far too high. The methods' agreement is therefore also counted without it."], "members": [{"member": "Cl* + H* → HCl(g), at two neighbouring top atoms (C–Cl and C–H)", "note": "Its own record lists a doubt. One of its states has partly filled levels, and so no true spin state. Its saddle is very loose, or another motion's.", "r²SCAN+rVV10": 3.32, "HSE06-D3(BJ)": 3.51, "rev-vdW-DF2": 3.47, "RPBE": 3.09}, {"member": "H* + H* → H₂(g), at two neighbouring top atoms (C–H and C–H)", "note": "Its own record lists a doubt.", "r²SCAN+rVV10": 4.51, "HSE06-D3(BJ)": 4.72, "rev-vdW-DF2": 4.26, "RPBE": 4.35, "ωB97M-V": 5.13}], "agreement": {"margin": 0.03, "all methods but RPBE": {"on_each_member's_sign": {"agree": 2, "disagree": 0}, "on_each_pair's_order": {"agree": 1, "disagree": 0}}, "all methods": {"on_each_member's_sign": {"agree": 2, "disagree": 0}, "on_each_pair's_order": {"agree": 1, "disagree": 0}}, "HSE06-D3(BJ) against r²SCAN+rVV10": {"on_each_member's_sign": {"agree": 2, "disagree": 0}, "on_each_pair's_order": {"agree": 1, "disagree": 0}, "mean_difference": 0.2, "mean_absolute_difference_as_percent_of_the_mean_size": 5.1, "mean_absolute_difference_in_changes_between_members_as_percent_of_their_mean_size": 1.7}, "rev-vdW-DF2 against r²SCAN+rVV10": {"on_each_member's_sign": {"agree": 2, "disagree": 0}, "on_each_pair's_order": {"agree": 1, "disagree": 0}, "mean_difference": -0.05, "mean_absolute_difference_as_percent_of_the_mean_size": 5.1, "mean_absolute_difference_in_changes_between_members_as_percent_of_their_mean_size": 33.6}, "RPBE against r²SCAN+rVV10": {"on_each_member's_sign": {"agree": 2, "disagree": 0}, "on_each_pair's_order": {"agree": 1, "disagree": 0}, "mean_difference": -0.195, "mean_absolute_difference_as_percent_of_the_mean_size": 5.0, "mean_absolute_difference_in_changes_between_members_as_percent_of_their_mean_size": 5.9}}}, {"quantity": "the largest rise on the whole way from the reactants to the products, any desorption included, in eV", "methods_and_checks": ["Plane-wave PAW DFT on slabs in the DFT code, with no zero-point terms. A learned potential proposed the structures, r²SCAN+rVV10 converged them, and any other method is a single point on those. This sort of step missed our check against measurements. Against 6 measured barriers to the desorption of H₂ from Si, Ge and diamond, and of HCl and HBr from Ge, with zero-point terms added and the lowest of our mechanisms for each, r²SCAN+rVV10 was off by 0.33 eV on average (15% of their mean size), and too high in 4. On the same structures the error was 0.34 eV (15%) in HSE06-D3(BJ), 0.43 eV (19%) in rev-vdW-DF2, 0.49 eV (21%) in RPBE. Of 8 differences over 0.3 eV between those cases, r²SCAN+rVV10 had the right sign in 8, and was off by 0.63 eV (39%) on average. Most of the references rest on desorption peaks with an assumed prefactor, and are uncertain by about 15%. The largest misses, on diamond, are each for one mechanism. RPBE has no dispersion term, so can put a state that dispersion binds, as it does a large adsorbed molecule, far too high. The methods' agreement is therefore also counted without it."], "members": [{"member": "Cl* + H* → HCl(g), at two neighbouring top atoms (C–Cl and C–H)", "note": "Its own record lists a doubt. One of its states has partly filled levels, and so no true spin state.", "r²SCAN+rVV10": 3.46, "HSE06-D3(BJ)": 3.69, "rev-vdW-DF2": 3.61, "RPBE": 3.09}, {"member": "H* + H* → H₂(g), at two neighbouring top atoms (C–H and C–H)", "note": "Its own record lists a doubt.", "r²SCAN+rVV10": 4.51, "HSE06-D3(BJ)": 4.72, "rev-vdW-DF2": 4.26, "RPBE": 4.35, "ωB97M-V": 5.13}], "agreement": {"margin": 0.03, "all methods but RPBE": {"on_each_member's_sign": {"agree": 2, "disagree": 0}, "on_each_pair's_order": {"agree": 1, "disagree": 0}}, "all methods": {"on_each_member's_sign": {"agree": 2, "disagree": 0}, "on_each_pair's_order": {"agree": 1, "disagree": 0}}, "HSE06-D3(BJ) against r²SCAN+rVV10": {"on_each_member's_sign": {"agree": 2, "disagree": 0}, "on_each_pair's_order": {"agree": 1, "disagree": 0}, "mean_difference": 0.22, "mean_absolute_difference_as_percent_of_the_mean_size": 5.5, "mean_absolute_difference_in_changes_between_members_as_percent_of_their_mean_size": 1.9}, "rev-vdW-DF2 against r²SCAN+rVV10": {"on_each_member's_sign": {"agree": 2, "disagree": 0}, "on_each_pair's_order": {"agree": 1, "disagree": 0}, "mean_difference": -0.05, "mean_absolute_difference_as_percent_of_the_mean_size": 5.0, "mean_absolute_difference_in_changes_between_members_as_percent_of_their_mean_size": 38.1}, "RPBE against r²SCAN+rVV10": {"on_each_member's_sign": {"agree": 2, "disagree": 0}, "on_each_pair's_order": {"agree": 1, "disagree": 0}, "mean_difference": -0.265, "mean_absolute_difference_as_percent_of_the_mean_size": 6.6, "mean_absolute_difference_in_changes_between_members_as_percent_of_their_mean_size": 20.0}}}, {"quantity": "the reaction energy, in eV", "methods_and_checks": ["Plane-wave PAW DFT on slabs in the DFT code, with no zero-point terms. A learned potential proposed the structures, r²SCAN+rVV10 converged them, and any other method is a single point on those. This sort of step missed our check against measurements. Against 6 measured barriers to the desorption of H₂ from Si, Ge and diamond, and of HCl and HBr from Ge, with zero-point terms added and the lowest of our mechanisms for each, r²SCAN+rVV10 was off by 0.33 eV on average (15% of their mean size), and too high in 4. On the same structures the error was 0.34 eV (15%) in HSE06-D3(BJ), 0.43 eV (19%) in rev-vdW-DF2, 0.49 eV (21%) in RPBE. Of 8 differences over 0.3 eV between those cases, r²SCAN+rVV10 had the right sign in 8, and was off by 0.63 eV (39%) on average. Most of the references rest on desorption peaks with an assumed prefactor, and are uncertain by about 15%. The largest misses, on diamond, are each for one mechanism. RPBE has no dispersion term, so can put a state that dispersion binds, as it does a large adsorbed molecule, far too high. The methods' agreement is therefore also counted without it."], "members": [{"member": "Cl* + H* → HCl(g), at two neighbouring top atoms (C–Cl and C–H)", "note": "Its own record lists a doubt. One of its states has partly filled levels, and so no true spin state.", "r²SCAN+rVV10": 3.46, "HSE06-D3(BJ)": 3.69, "rev-vdW-DF2": 3.61, "RPBE": 2.98}, {"member": "H* + H* → H₂(g), at two neighbouring top atoms (C–H and C–H)", "note": "Its own record lists a doubt.", "r²SCAN+rVV10": 4.14, "HSE06-D3(BJ)": 4.39, "rev-vdW-DF2": 4.18, "RPBE": 3.93, "ωB97M-V": 4.63}], "agreement": {"margin": 0.03, "all methods but RPBE": {"on_each_member's_sign": {"agree": 2, "disagree": 0}, "on_each_pair's_order": {"agree": 1, "disagree": 0}}, "all methods": {"on_each_member's_sign": {"agree": 2, "disagree": 0}, "on_each_pair's_order": {"agree": 1, "disagree": 0}}, "HSE06-D3(BJ) against r²SCAN+rVV10": {"on_each_member's_sign": {"agree": 2, "disagree": 0}, "on_each_pair's_order": {"agree": 1, "disagree": 0}, "mean_difference": 0.24, "mean_absolute_difference_as_percent_of_the_mean_size": 6.3, "mean_absolute_difference_in_changes_between_members_as_percent_of_their_mean_size": 2.9}, "rev-vdW-DF2 against r²SCAN+rVV10": {"on_each_member's_sign": {"agree": 2, "disagree": 0}, "on_each_pair's_order": {"agree": 1, "disagree": 0}, "mean_difference": 0.095, "mean_absolute_difference_as_percent_of_the_mean_size": 2.5, "mean_absolute_difference_in_changes_between_members_as_percent_of_their_mean_size": 16.2}, "RPBE against r²SCAN+rVV10": {"on_each_member's_sign": {"agree": 2, "disagree": 0}, "on_each_pair's_order": {"agree": 1, "disagree": 0}, "mean_difference": -0.345, "mean_absolute_difference_as_percent_of_the_mean_size": 9.1, "mean_absolute_difference_in_changes_between_members_as_percent_of_their_mean_size": 39.7}}}]}